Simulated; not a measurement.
{"formula": "Pd6PtAg", "space_group": "P4/mmm", "property": "magnetocrystalline anisotropy and orbital moments", "method": {"name": "r²SCAN with spin–orbit coupling, in the projected form, by second variation, summed by tetrahedra, without the spins' canting", "program": "dft", "known_error": "On 20 ferromagnetic metals in our tests, given their measured structures and orders, it had the measured easy direction for 16 and the anisotropy constant within a factor of two for 10, but another order can reverse its sign. r²SCAN has no unique form for spins that can tilt. On 60 random magnets with small cells, in the DFT code but with smearing, older PAW data and coarser k-meshes, the spin–orbit part in its multicollinear form, which we trust less, differed from the projected form's by a median of 21%, and had the other sign for 6."}, "notes": ["With so heavy an element, second variation can be a third off a self-consistent result.", "The anisotropy is for 0 K, and includes the dipolar energy. We haven't tested the orbital moments against measurements.", "An element's sites are numbered as they come in the structure.", "The remaining notes are on the crystal's structure and ground state.", "The magnetic orders were compared without spin–orbit coupling, which is strong on Pt, and can change which is lowest."], "caution": "The crystal's structure or ground state is in some doubt; see the notes after the results.", "values": {"anisotropy_constant_MJ_per_m3": -1.69, "anisotropy_energy_meV_per_magnetic_atom": -0.18, "easy_plane_at_right_angles_to": "c", "direction_is_clear_of_the_k_point_error": true, "field_that_turns_it_out_of_the_plane_T": 17, "spin_magnetisation_T": 0.25, "orbital_moments_μB": {"spins along c": {"Pd1": 0.004, "Pd2": 0.019, "Pd3": 0.037, "Pt": 0.16, "Ag": 0.005}, "spins along a": {"Pd1": 0.021, "Pd2": 0.044, "Pd3": 0.021, "Pt": 0.245, "Ag": 0.005}}}, "structure": {"cell": {"a": 3.931, "c": 7.894}, "sites": [["Pd", "1a", 0, 0, 0], ["Pd", "1b", 0, 0, 0.5], ["Pd", "4i", 0, 0.5, 0.2461], ["Pt", "1c", 0.5, 0.5, 0], ["Ag", "1d", 0.5, 0.5, 0.5]], "relaxed_in": "r²SCAN", "starting_structure": "a calculated one from the Alexandria database"}, "ground_state": {"method": "r²SCAN", "program": "dft", "energy_above_hull_meV_per_atom": 18, "magnetic_order": "ferromagnetic"}, "notes_on_the_results": {"notes": ["Spin–orbit coupling is added to the collinear state by second variation. In r²SCAN the spin moments within atomic spheres are Pd1 0.34, Pd2 0.29, Pd3 0.39, Pt 0.50 μB. The magnetic atoms are taken to be those of Pd1, Pd2, Pd3 and Pt.", "The spins lie in the plane at right angles to c. Along c they cost 0.184 meV per magnetic atom more, so K = −1.69 MJ/m³, to within about 0.17 from the k-points and how they are summed.", "In meV per magnetic atom, the energy along a less that along c is made of −0.148 from spin–orbit coupling in second variation with smearing, −0.036 from removing the smearing and +0.000 from the dipolar fields between the atoms (without a sample's shape). Half the change in each element's spin–orbit energy is Pd −0.085, Pt +0.050, Ag +0.011. That splits what two elements cause together equally between them, and would add up to the first part if second order were exact. Here the shares add up to −0.024, which is far from it, so they are at best a rough guide to which element causes the anisotropy.", "Orbital moments are means over a site's atoms, projected on orthogonalised (Löwdin) atomic orbitals, in second variation, and positive where parallel to the atom's spin.", "As a magnet it has no easy axis, and so no magnetic hardness.", "The dipolar part is summed over the spin density of the run without spin–orbit coupling. It leaves out each atom's field on itself, taking an atom to be all the points that lie nearest to it.", "In its projected form, r²SCAN sees the spin density only along the direction that is being tested, so a tilt of the spins away from that direction has no exchange field. Symmetry lets the spins cant when they lie along some of these directions. The projected form leaves out the energy of that canting, which can exceed the whole anisotropy, and reverse its sign.", "By the DFT code's own check, second variation's spin–orbit part may be off even in sign, through terms of higher order in the coupling or too coarse a k-mesh.", "The finest k-mesh has 11,664 points. The directions' energies are summed on it by tetrahedra, which have no smearing but converge more slowly with the k-mesh. The density, the spin and orbital moments and the elements' shares have a Gaussian smearing of 0.1 eV. The PAW data and the cutoff, of 627 eV, are the defaults of the DFT code.", "The remaining notes are on the crystal's structure and ground state.", "The crystal lies 18 meV per atom above another structure of this formula, one built by analogy with a form of Pd₆PtCu, in space group Fm-3m.", "DFT often gives a metal weak moments that the real one lacks, so this one's may not be real."]}, "run_times": {"this_property": ["r²SCAN single point (8 atoms, 432 k-points, spin-polarised): 55 s on 4 vCPUs (Intel Xeon).", "NumPy and SciPy, dipolar sum over the spin density: 8 s on 4 vCPUs (Intel Xeon).", "r²SCAN single point with force-theorem magnetic anisotropy, continued from the converged state, 2 runs (8 atoms, 432 k-points, spin-polarised): 7.0 min (3,456-point k-mesh for the non-self-consistent bands) and 15 min (11,664-point k-mesh for the non-self-consistent bands) on 4 vCPUs (Intel Xeon).", "Together these used 90 vCPU-minutes."]}}